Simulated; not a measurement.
{"formula": "BaNiUS4", "space_group": "P-1", "property": "magnetic ground state among collinear orders", "method": {"name": "r²SCAN", "program": "dft", "known_error": "On compounds of Ce, Yb and the actinides in our tests, it told rightly whether a magnet has a net moment or is an antiferromagnet in 29 of 41, and gave moments to 30 of 43 that have no magnetic order. Its competing phases and elements may have used any of our builds. Put on one zero, their energies agreed within 0.13 meV per atom in nine of ten, but about one magnetic run in fifty ended in another state."}, "notes": ["The moments are spins alone, and a site's is that within a sphere whose radius is about 0.4 of its atom's shortest bond.", "A label such as S3 counts that element's sites, in the structure's order.", "The values with spin–orbit coupling rest on a further run, with no atom moved and the spins started along c. All the others leave it out. A small change in an actinide's spin doesn't show that the coupling matters little.", "A partly filled 5f shell has several states in r²SCAN, and a calculation can end in one that is up to 0.1 eV per atom above the lowest, with another gap and another ranking of the magnetic orders. An order of the 5f electrons can distort a crystal far more here than it really does: in our tests it strained a cubic one by 3.5%.", "The moments on uranium are the spins alone, without the orbital moment, which opposes the spin and is usually as large or larger. The real moments on uranium, and their order, may be quite different, or they may vanish.", "r²SCAN puts the filled 5f levels of uranium too high and the empty ones too low, so the real gap may be much wider than r²SCAN's.", "The ground state's two gaps alone don't show whether spin–orbit coupling has inverted the bands."], "caution": "Some of these results are doubtful; see the notes after them.", "structure": {"cell": {"a": 6.289, "b": 6.503, "c": 8.532, "alpha": 88.52, "beta": 70.78, "gamma": 84.28}, "sites": [["Ba", "2i", 0.2502, 0.2485, 0.4369], ["Ni", "2i", 0.2254, 0.7423, 0.1796], ["U", "2i", 0.2339, 0.2104, 0.9377], ["S", "2i", 0.0059, 0.5026, 0.7978], ["S", "2i", 0.0336, 0.9858, 0.7742], ["S", "2i", 0.4222, 0.7469, 0.3515], ["S", "2i", 0.443, 0.7835, 0.9209]], "relaxed_in": "r²SCAN", "starting_structure": "a calculated one from the Alexandria database"}, "values": {"magnetic_order": "ferrimagnetic", "kind_of_order_is_decided_in_this_method": true, "net_moment_μB_per_formula_unit": 0.0, "site_moments_μB": {"Ni": 1.11, "U": -1.67, "S3": 0.1, "S4": 0.12, "S1": 0.12, "S2": 0.13}, "with_spin_orbit": {"sizes_of_spin_moments_μB": {"Ni": 1.08, "U": 1.51}, "net_spin_moment_μB_per_formula_unit": 0.09}, "without_it_on_the_same_k_points": {"sizes_of_spin_moments_μB": {"Ni": 1.11, "U": 1.67}, "net_spin_moment_μB_per_formula_unit": 0.0}, "list_of_orders": [{"order": "spins opposed in all of the Ni–U pairs at 3.18 Å, none at 3.36 Å, all at 3.78 Å, none of the Ni–Ni pairs at 6.23 Å and none of the U–U pairs at 6.40 Å", "energy_meV_per_magnetic_atom": -69}, {"order": "spins opposed in all of the Ni–U pairs at 3.18 Å, none at 3.36 Å, all at 3.78 Å, all of the Ni–Ni pairs at 6.23 Å and none of the U–U pairs at 6.40 Å", "energy_meV_per_magnetic_atom": -69}, {"order": "spins opposed in all of the Ni–U pairs at 3.18 Å, all at 3.36 Å, all at 3.78 Å, all of the Ni–Ni pairs at 6.23 Å and none of the U–U pairs at 6.40 Å", "energy_meV_per_magnetic_atom": -68}, {"order": "the ground state's order (spins opposed in all of the Ni–U pairs at 3.18 Å, all at 3.36 Å, all at 3.78 Å, none of the Ni–Ni pairs at 6.23 Å and none of the U–U pairs at 6.40 Å)", "energy_meV_per_magnetic_atom": -66}, {"order": "parallel spins", "energy_meV_per_magnetic_atom": 0}]}, "ground_state": {"method": "r²SCAN", "program": "dft", "energy_above_hull_meV_per_atom": 59}, "notes_on_the_results": {"notes": ["By their coarse meshes of k-points, the list's energies can be several meV off.", "The crystal's relaxation began in space group P2_1/m with 14 atoms in the primitive cell, and didn't keep that symmetry.", "Spins are opposed in all of the Ni–U pairs at 3.26 Å and in all at 3.34 Å.", "This is the lowest state found from 35 collinear starts. The list's distances and energies, per Ni or U atom, are from rougher runs with fewer k-points, on one structure from earlier in the search, far from the final one. The lowest of them had no final run. Some spins of a parallel start turned over by themselves, so there is no relaxed parallel state to compare with. The list leaves out further states, from −61 up.", "The state that parallel spins led to gains 43 meV per Ni or U atom by a distortion that changes the crystal's symmetry, to which an opposed order led. Much of that gain may come from another filling of the f orbitals, and not from the atoms' moves."]}}